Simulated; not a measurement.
{"material": "Al0.75Sc0.25N with Ga on 16.7% of the cation sites, as a (0001) film at 0% biaxial strain", "series": ["Al0.75Sc0.25N with 8 X on cation sites, in a cell of 48 formula units, as a film at 0% strain: the element X changes", "Al0.75Sc0.25N with n Ga on cation sites, in a cell of 48 formula units, as a film at 0% strain: the number n changes", "Al0.75Sc0.25N with 8 Ga on cation sites, in a cell of 48 formula units, as a film: the strain changes"], "method": "Plane-wave PAW DFT in our DFT code, with static nuclei, in a neutral periodic cell of 48 formula units, Al28Sc12Ga8N48. Structures were searched with the learned potential PET-MAD, which also proposed the steps, and relaxed on r²SCAN+rVV10's forces at the k-point (¼, ¼, ¼). Values in r²SCAN, PBEsol and LDA are each relaxed again in that functional, on its own lattice, and HSE06's are single points on the r²SCAN+rVV10 structures. Energies, gaps and charges are taken on four k-points that include Γ, after a search for lower electronic states, which also tries spin in the main method, and in the others if the gap is narrow. A gap is between the last filled and the first empty level there, a defect's included. The smooth cutoff is centred at 570 eV, or 510 eV in HSE06. The film is a bulk cell with no surfaces, whose plane is held at this strain from the same composition's stress-free wurtzite phase (positive is tensile). Its height is free. The cations are in one fixed quasi-random arrangement. Coordinations are Hoppe's effective ones, with their weighted bond lengths. The dopants' and vacancies' sites aren't searched again in the reversed state, so it can differ in energy. Uniform reversal is a climbing elastic band on which the columns of atoms along c are held in step. The atoms are otherwise free. A barrier is its top over the starting state. That top wasn't tested for a second unstable direction, so a lower way may lie beside it. The polarisation is half the charge that a reversal moves along c, by Berry phases. Those phases, and the images' and the reversed state's energies, are at (¼, ¼, ¼). The steepest slope is the field along c at which the band's own path would run downhill throughout. Nothing is relaxed in a field, so it only estimates the intrinsic coercive field. Real films switch by nuclei and moving walls, at lower fields. The free path holds no atoms, and its barrier depends on the cell's size. It was searched with PET-MAD, on which its way between the saddles rests. The other methods have only the saddle that is highest in the main one.", "known_errors": ["The checks against measurements give mean differences, for r²SCAN+rVV10 unless another method is named. Our marks were set beforehand. A value's is in brackets, and changes between compositions or stresses have to be within 50% of their size, with 80% going the right way.", "The polarisation, against the remanent one of AlScN, AlBN, AlYN, AlGdN, GaScN and ZnMgO films: 7% off on 15 values (mark 10%); the changes are 37% off; 6 of 6 go the right way. This met our marks.", "The steepest slope of a uniform reversal's energy against its polarisation, in stress-free cells, against alloy films' coercive fields: 4.0 times as large on 9 values (mark 50%). This missed our marks. In clamped AlScN it's 6 times. Films switch by nuclei and moving walls.", "That slope's relative changes, against those of coercive fields: the changes are 39% off; 12 of 14 go the right way. This met our marks.", "Barriers have no measured values. Other dopants weren't checked, nor the effects of vacancies.", "VASP's r²SCAN+rVV10 differs by 1% on 6 barriers (of 228 meV per formula unit on average).", "In undoped crystals, on 24 barriers (of 409 meV per formula unit on average), the differences from the RPA are 3% for r²SCAN+rVV10, 4% for r²SCAN, 8% for PBEsol, 4% for LDA and 2% for HSE06.", "The free path is searched twice, the second time harder, and the lower sound one is kept. ", "Our DFT code warns that the Berry phases' mesh is coarse, but 2×2×4 k-points changed 7 polarisations by 0.2% at most.", "Another quasi-random arrangement of the dopants changed 12 uniform barriers by 4% on average, and 19 meV per formula unit at most."], "starting_state": {"r²SCAN+rVV10": {"a_A": 3.228, "c_A": 5.052, "c_over_a": 1.565, "mean_u": 0.3883, "least_and_most_buckling_of_a_column_A": [0.37, 0.65], "volume_per_cation_site_A3": 22.79, "by_element": {"Al": {"coordination": 4.0, "bond_A": 1.901, "bader_charge_e": 2.5}, "Ga": {"coordination": 4.0, "bond_A": 1.957, "bader_charge_e": 1.65}, "Sc": {"coordination": 4.0, "bond_A": 2.073, "bader_charge_e": 1.89}, "N": {"coordination": 3.8, "bond_A": 1.939, "bader_charge_e": -2.2}}, "mean_stress_in_the_plane_GPa": 0.0}, "gap_eV": {"r²SCAN+rVV10": 3.93, "HSE06": 4.79}}, "uniform_reversal": {"by the layered hexagonal structure": {"motion": "Each buckled layer flattens, and buckles the other way.", "barrier_meV_per_formula_unit": {"r²SCAN+rVV10": 331.5, "r²SCAN": 339.0, "PBEsol": 293.1, "LDA": 295.2, "HSE06": 331.8}, "polarisation_uC_per_cm2": {"r²SCAN+rVV10": 119.2, "r²SCAN": 119.3, "PBEsol": 118.4, "LDA": 119.8}, "steepest_slope_as_a_field_there_and_back_MV_per_cm": {"r²SCAN+rVV10": [28.5, 28.2], "r²SCAN": [28.7, 28.5], "PBEsol": [25.7, 25.4], "LDA": [26.6, 26.3]}, "reversed_state's_energy_meV_per_formula_unit": {"r²SCAN+rVV10": 4.8, "r²SCAN": 4.7, "PBEsol": 4.0, "LDA": 4.2}, "r²SCAN+rVV10": {"anions'_mean_travel_against_the_cations_A": 1.13, "effective_charge_of_an_anion_over_that_travel_e": -3.0, "images": {"charge_switched_uC_per_cm2": [0.0, 7.3, 18.6, 35.6, 59.7, 88.9, 119.4, 149.1, 178.2, 202.4, 219.5, 230.9, 238.3], "energy_meV_per_formula_unit": [0.0, 14.5, 57.4, 125.9, 216.9, 299.2, 331.2, 300.9, 220.2, 129.7, 61.3, 19.0, 4.8], "largest_force_left_eV_per_A": 0.03}}, "top": {"r²SCAN+rVV10": {"a_A": 3.228, "c_A": 4.561, "c_over_a": 1.413, "mean_u": 0.5004, "least_and_most_buckling_of_a_column_A": [-0.01, 0.01], "volume_per_cation_site_A3": 20.57, "by_element": {"Al": {"coordination": 3.4, "bond_A": 1.84, "bader_charge_e": 2.52}, "Ga": {"coordination": 3.3, "bond_A": 1.865, "bader_charge_e": 1.71}, "Sc": {"coordination": 4.3, "bond_A": 2.037, "bader_charge_e": 1.86}, "N": {"coordination": 3.4, "bond_A": 1.881, "bader_charge_e": -2.22}}, "mean_stress_in_the_plane_GPa": -26.9}, "gap_eV": {"r²SCAN+rVV10": 2.22, "HSE06": 3.02}}}}, "lowest_free_path_found": {"search": "PET-MAD relaxed 10 paths, towards 1 reversed state. The one that was kept, by its r²SCAN+rVV10 top, began as the route by the layered hexagonal structure, taken by single columns. It has 19 high summits in PET-MAD, of which r²SCAN+rVV10 refined 1.", "barrier_meV_per_formula_unit": {"r²SCAN+rVV10": 81.0, "r²SCAN": 77.0, "PBEsol": 77.9, "LDA": 81.3, "HSE06": 75.8}, "r²SCAN+rVV10": {"barrier_eV_per_cell": 3.89, "barrier_over_the_lowest_uniform_one": 0.24, "columns_at_the_top": {"under a fifth of the way": 15, "on their way": 1, "over four fifths of the way": 8}}, "top": {"r²SCAN+rVV10": {"a_A": 3.228, "c_A": 5.125, "c_over_a": 1.588, "mean_u": 0.468, "least_and_most_buckling_of_a_column_A": [-0.67, 0.69], "volume_per_cation_site_A3": 23.12, "by_element": {"Al": {"coordination": 3.9, "bond_A": 1.89, "bader_charge_e": 2.5}, "Ga": {"coordination": 3.9, "bond_A": 1.946, "bader_charge_e": 1.66}, "Sc": {"coordination": 4.0, "bond_A": 2.075, "bader_charge_e": 1.89}, "N": {"coordination": 3.8, "bond_A": 1.93, "bader_charge_e": -2.21}}, "mean_stress_in_the_plane_GPa": -1.5}, "gap_eV": {"r²SCAN+rVV10": 3.42, "HSE06": 4.19}}}, "changes": {"from": "Al0.75Sc0.25N with Ga on 16.7% of the cation sites, stress-free", "the barrier to uniform reversal by the layered hexagonal structure, in meV per formula unit": {"r²SCAN+rVV10": 165.3, "r²SCAN": 161.9, "PBEsol": 161.2, "LDA": 167.8, "HSE06": 165.6, "methods_agree_on_the_sign": "yes"}, "the barrier on the lowest free path found, in meV per formula unit": {"r²SCAN+rVV10": 1.1, "r²SCAN": 0.7, "PBEsol": 1.1, "LDA": 1.5, "HSE06": 0.8, "methods_agree_on_the_sign": "too close to tell"}, "the polarisation that reverses by the layered hexagonal structure, in μC/cm²": {"r²SCAN+rVV10": 0.1, "r²SCAN": 0.0, "PBEsol": 0.0, "LDA": -0.1, "methods_agree_on_the_sign": "too close to tell"}}, "r²SCAN+rVV10_structure_at_the_top_by_the_layered_hexagonal_structure": {"cell_A": [[9.683, 0.0, 0.0], [0.0, 11.181, 0.0], [0.0, 0.0, 9.121]], "fractional_positions": {"Al": "0.9969 0.0076 0.9731; 0.1566 0.2545 0.9739; 0.9996 0.1647 0.2224; 0.1651 0.4125 0.2209; 0.9971 0.0015 0.4707; 0.9918 0.1665 0.7220; 0.9995 0.4979 0.9728; 0.1625 0.9232 0.2223; 0.9945 0.5011 0.4699; 0.1601 0.7523 0.4735; 0.9948 0.6671 0.7224; 0.1588 0.9192 0.7216; 0.3287 0.1708 0.2203; 0.4989 0.4083 0.2280; 0.5054 0.2471 0.4732; 0.3308 0.4961 0.9729; 0.5030 0.7430 0.9700; 0.5012 0.9217 0.2226; 0.5044 0.7503 0.4738; 0.5060 0.9166 0.7210; 0.8371 0.2507 0.9758; 0.6676 0.1619 0.2237; 0.8322 0.2485 0.4682; 0.6734 0.1615 0.7220; 0.8358 0.7501 0.9706; 0.8392 0.9213 0.2213; 0.6718 0.4989 0.4688; 0.8386 0.9185 0.7220", "Ga": "0.1574 0.2490 0.4708; 0.1564 0.4167 0.7210; 0.0022 0.6700 0.2203; 0.6723 0.9992 0.4714; 0.8381 0.4132 0.7187; 0.6726 0.5031 0.9750; 0.8358 0.7512 0.4716; 0.6770 0.6720 0.7197", "Sc": "0.1580 0.7508 0.9715; 0.3318 0.9997 0.9725; 0.5039 0.2522 0.9760; 0.3328 0.9977 0.4708; 0.3259 0.1698 0.7220; 0.5098 0.4172 0.7203; 0.3329 0.6645 0.2227; 0.3298 0.4935 0.4711; 0.3319 0.6714 0.7209; 0.6734 0.9941 0.9723; 0.8354 0.4130 0.2237; 0.6700 0.6700 0.2232", "N": "0.0006 0.0040 0.2238; 0.1614 0.2479 0.2143; 0.9937 0.1633 0.4720; 0.1486 0.4125 0.4606; 0.9985 0.0048 0.7204; 0.1454 0.2541 0.7314; 0.9962 0.1693 0.9729; 0.1640 0.4188 0.9817; 0.0116 0.5063 0.2218; 0.1610 0.7617 0.2221; 0.0012 0.6639 0.4812; 0.1520 0.9135 0.4711; 0.9970 0.5043 0.7209; 0.1511 0.7575 0.7231; 0.9859 0.6565 0.9617; 0.1527 0.9257 0.9729; 0.3327 0.0041 0.2239; 0.5005 0.2436 0.2241; 0.3333 0.1793 0.4723; 0.5141 0.4088 0.4757; 0.3327 0.9871 0.7202; 0.5134 0.2400 0.7239; 0.3193 0.1768 0.9710; 0.5011 0.4288 0.9724; 0.3340 0.4826 0.2261; 0.4986 0.7629 0.2267; 0.3312 0.6781 0.4733; 0.5117 0.9119 0.4741; 0.3237 0.4931 0.7192; 0.5130 0.7548 0.7173; 0.3414 0.6590 0.9719; 0.5000 0.9018 0.9698; 0.6690 0.9978 0.2187; 0.8332 0.2358 0.2282; 0.6680 0.1657 0.4695; 0.8350 0.4140 0.4665; 0.6723 0.9982 0.7257; 0.8310 0.2474 0.7160; 0.6814 0.1696 0.9760; 0.8376 0.4132 0.9761; 0.6544 0.4929 0.2331; 0.8453 0.7609 0.2158; 0.6677 0.6649 0.4672; 0.8381 0.9177 0.4718; 0.6835 0.5084 0.7115; 0.8392 0.7572 0.7264; 0.6707 0.6700 0.9763; 0.8505 0.9104 0.9719"}}, "run_times": ["one route's r²SCAN+rVV10 relaxations and elastic bands in our DFT code, with starts and steps from PET-MAD (96 atoms): 1,153 s on 8 vCPUs (Intel Xeon).", "a search for paths with PET-MAD, and its r²SCAN+rVV10 saddles in our DFT code, 2 runs (96 atoms): 2,652 to 8,938 s each on 16 vCPUs (AMD EPYC, Intel Xeon).", "r²SCAN+rVV10 single points in our DFT code, with a search for lower electronic states and Bader charges (96 atoms): 535 s on 8 vCPUs (AMD EPYC 9755).", "the phases, bands and saddle relaxed again in r²SCAN, in our DFT code, with steps from PET-MAD (96 atoms): 545 s on 8 vCPUs (AMD EPYC).", "r²SCAN single points in our DFT code, with a search for lower electronic states (96 atoms): 675 s on 8 vCPUs (Intel Xeon).", "the phases, bands and saddle relaxed again in PBEsol, in our DFT code, with steps from PET-MAD (96 atoms): 399 s on 8 vCPUs (Intel Xeon).", "PBEsol single points in our DFT code, with a search for lower electronic states (96 atoms): 58 s on 8 vCPUs (AMD EPYC 9755).", "the phases, bands and saddle relaxed again in LDA, in our DFT code, with steps from PET-MAD (96 atoms): 749 s on 8 vCPUs (Intel Xeon).", "LDA single points in our DFT code, with a search for lower electronic states (96 atoms): 93 s on 8 vCPUs (AMD EPYC).", "HSE06 single points in our DFT code, with a search for lower electronic states (96 atoms): 26 s on one H100.", "r²SCAN+rVV10 single points in our DFT code, with a search for lower electronic states and Berry phases (96 atoms): 444 s on 8 vCPUs (AMD EPYC).", "r²SCAN single points in our DFT code, with a search for lower electronic states and Berry phases (96 atoms): 637 s on 8 vCPUs (Intel Xeon).", "PBEsol single points in our DFT code, with a search for lower electronic states and Berry phases (96 atoms): 127 s on 8 vCPUs (Intel Xeon).", "LDA single points in our DFT code, with a search for lower electronic states and Berry phases (96 atoms): 117 s on 8 vCPUs (AMD EPYC)."]}